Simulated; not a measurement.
{"formula": "Gd2SiO5", "space_group": "C2/c", "property": "refractive index and optical absorption", "method": {"name": "r²SCAN by independent particles, moved to HSE06's gap, without excitons, local fields, phonons or spin–orbit coupling", "program": "dft", "known_error": "We have no test on magnets, and in our tests on 54 other crystals with direct gaps over 1.2 eV, it missed the refractive index measured below the gap by 3% on average."}, "notes": ["In a magnet one shift for all transitions is crude, and those within an ion's own shell, which colour many such crystals, are missing. r²SCAN misplaces the f levels of Gd, so the transitions from or to them are unreliable.", "The onsets share the error of HSE06's gap. In our tests on 19 crystals other than halides to which it gave over 6 eV, HSE06 missed the measured gap, mostly an edge of absorption, by 0.65 eV on average, and was usually too narrow.", "The remaining notes are on the crystal's structure and ground state.", "The gap in r²SCAN is typically 20 to 30% too narrow, by our tests.", "r²SCAN can choose the wrong magnetic order, or give one to a crystal that really has none."], "structure": {"cell": {"a": 14.57, "b": 6.811, "c": 10.578, "beta": 122.15}, "sites": [["Gd", "8f", 0.0369, 0.246, 0.4641], ["Gd", "8f", 0.1422, 0.1253, 0.8338], ["Si", "8f", 0.1806, 0.4102, 0.3089], ["O", "8f", 0.0181, 0.0947, 0.8978], ["O", "8f", 0.0909, 0.4966, 0.6465], ["O", "8f", 0.1186, 0.2138, 0.3174], ["O", "8f", 0.1987, 0.4367, 0.9388], ["O", "8f", 0.2049, 0.1433, 0.6729]], "relaxed_in": "r²SCAN", "starting_structure": "a calculated one from the Open Quantum Materials Database"}, "values": {"refractive_index_at_long_wavelengths": 1.81, "electronic_permittivity": 3.29, "refractive_index_at_589_nm": 1.84, "refractive_index_at_589_nm_by_polarisation": {"along b": 1.83, "nearly perpendicular to the bc plane": 1.83, "at 5° from c": 1.85}, "birefringence_at_long_wavelengths": 0.026, "birefringence_at_589_nm": 0.028, "abbe_number": 55, "onset_of_direct_absorption_at_1_per_μm_eV": 6.35, "onset_above_band_gap_eV": 0.04, "onset_of_direct_absorption_at_10_per_μm_eV": 6.65, "direct_absorption_at_589_nm_per_μm": 0, "efficiency_of_an_ideal_solar_cell_0.5_μm_thick_by_direct_absorption_percent": 0.0}, "measured": ["Measured on Gd2SiO5 (P21/c): refractive index 1.85 (emission peak 430 nm).", "Measured on Gd2SiO5 (P21/c): refractive index 1.85."], "ground_state": {"method": "r²SCAN", "program": "dft", "energy_above_hull_meV_per_atom": 0, "magnetic_order": "antiferromagnetic"}, "notes_on_the_results": {"notes": ["Every transition is moved up by 1.41 eV, which makes the least direct gap 6.30 eV, as in HSE06. That is also its band gap.", "The transition across r²SCAN's least direct gap, at Γ, is weak: its Kane energy 2|p|²/m is 0.09 eV, as a mean over polarisations. The first transition at that point whose mean Kane energy is 1 eV or more lies 1.78 eV higher.", "Some polarisation reaches 1 per μm at 6.33 eV, and at 6.46 eV all of them do, a spread of 0.14 eV. The first polarisation lies along c and the last nearly perpendicular to the bc plane, 86° apart.", "Up to 13 eV, the mean ε₂, smoothed, has peaks of 1.3 at 7.0 eV and 4.5 at 11.1 eV."]}, "run_times": {"this_property": ["HSE06 single point with band energies (32 atoms, 12 k-points, bands at 5 k-points, spin-polarised): 2.5 min on 16 vCPUs (AMD EPYC).", "r²SCAN single point with independent-particle optics, 2 runs (32 atoms, 100 k-points, spin-polarised): 3.4 min (1 k-point for the optics, 156 empty bands) and 33 min (192 empty bands) on 16 vCPUs (AMD EPYC).", "Together these used 10 vCPU-hours."]}}